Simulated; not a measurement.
{"formula": "Fe3CrV4O16", "space_group": "C2", "property": "band gap", "method": {"name": "HSE06, without phonons or spin–orbit coupling", "program": "dft", "known_error": "In our tests on 44 magnetic insulators of 3d metals, HSE06 missed the measured gap, mostly an edge of absorption, by 0.7 eV on average, and was usually too wide."}, "notes": ["Whether the gap is direct is judged in the zone of the magnetic cell, which is twice as large as the crystal's primitive cell and folds its bands.", "Excitations within a partly filled d shell can absorb light far below this gap.", "The remaining notes are on the crystal's structure and ground state.", "r²SCAN+U can choose the wrong magnetic order, or give one to a crystal that really has none."], "caution": "The crystal's structure or ground state is in some doubt; see the notes after the results.", "values": {"band_gap_eV": 3.23, "gap_type": "direct", "least_direct_gap_eV": 3.23, "sizes_of_the_largest_moments_within_atomic_spheres_μB": {"Fe": 3.99, "Cr": 2.39}}, "structure": {"cell": {"a": 9.912, "b": 8.927, "c": 6.843, "beta": 107.3}, "sites": [["Fe", "2a", 0, 0, 0], ["Fe", "4c", 0.2068, 0.8084, 0.3663], ["Cr", "2a", 0, 0.6315, 0], ["V", "2b", 0, 0.0575, 0.5], ["V", "2b", 0, 0.5591, 0.5], ["V", "4c", 0.2279, 0.3148, 0.0971], ["O", "4c", 0.046, 0.6542, 0.2999], ["O", "4c", 0.0459, 0.9633, 0.2993], ["O", "4c", 0.1359, 0.4728, 0.0281], ["O", "4c", 0.1362, 0.1567, 0.0266], ["O", "4c", 0.1394, 0.8092, 0.0395], ["O", "4c", 0.1421, 0.161, 0.6092], ["O", "4c", 0.1421, 0.4559, 0.6103], ["O", "4c", 0.2009, 0.8123, 0.6446]], "relaxed_in": "r²SCAN+U (U = 2.5 eV on Fe, 1 eV on Cr and 1 eV on V)", "starting_structure": "a calculated one from the Materials Project"}, "ground_state": {"method": "r²SCAN+U", "program": "dft", "energy_above_hull_meV_per_atom": 13, "band_gap_eV": 2.12, "magnetic_order": "antiferromagnetic"}, "notes_on_the_results": {"notes": ["The remaining notes are on the crystal's structure and ground state.", "In rougher runs, whose k-points may differ, another magnetic order lies only 2.5 meV per Fe or Cr atom above the one that is given, and has a gap in r²SCAN+U that is about 0.3 eV narrower."]}, "run_times": {"this_property": ["HSE06 single point with band energies (48 atoms, 16 k-points, bands at 7 k-points, spin-polarised): 3.3 min on 32 vCPUs (AMD EPYC)."]}}